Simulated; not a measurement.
{"material": "rutile TiO₂ with 1 Ba for Ti and 1 O vacancy in 8 formula units, in the lowest arrangement found, stress-free", "wanted": "its energy against competing phases", "series": ["rutile TiO₂ with 1 M for Ti and 1 O vacancy in 8 formula units, in the lowest arrangement found, stress-free: M changes", "rutile TiO₂ with n times 1 Ba for Ti and 1 O vacancy, in the lowest arrangement found, stress-free: the share changes", "rutile TiO₂ with 1 Ba for Ti in 8 formula units, made neutral, in the lowest arrangement found, stress-free: what makes it neutral changes"], "method": "Plane-wave PAW DFT in VASP 6.6.1 (a patched build, r10 and r13), at 0 K and without spin, in a neutral periodic cell, Ti₇BaO₁₅. It has a cutoff of 600 eV, mostly the GW potentials, a correction for Pulay stress, and 16 k-points, moved a quarter of a step off Γ. The learned potential PET-MAD relaxed all 5 distinct arrangements of the added and missing atoms. It then searched for distortions from 184 shaken starts, and PBEsol relaxed its lowest 2 minima and went on from the lowest. The arrangements had two searches, of which the second and longer favoured symmetric ones, and replaced the first only if PBEsol put it 3 meV per formula unit lower. Each functional relaxed the atoms and the lattice itself, and went on downhill wherever a vibration at Γ was unstable, alone or with a strain, whose stiffness was taken from the learned potential. So only distortions with this cell's period were tried. Each other phase has its own search and relaxations, in a cell and on a k-mesh of its own. The α-PbO₂-type and brookite cells had no test of their vibrations in DFT. Since the functionals then had different forms of the α-PbO₂-type cell, r²SCAN+rVV10, PBEsol and the LDA each relaxed another functional's form too. HSE06's energies are for the r²SCAN+rVV10 structures, as PBEsol's on a fine k-mesh plus the hybrid's change from it on a coarse one. For the α-PbO₂-type cell it has the lower of two: on the form that r²SCAN+rVV10 kept, and on that functional's relaxation of the one that PBEsol had chosen.", "definitions": "A formula unit is that of the undoped host, TiO₂, with its share of any added or missing atoms. Energies have no zero-point or thermal part, and no surfaces. A cell's framework is the bonds of the cations on Ti's sites, up to 1.3 times each one's mean length. The cell counts as its phase while it keeps most of the ideal framework's bonds, gains few others, and keeps roughly its shape, so it may be tilted, distorted, or rebuilt around a dopant. Coordinations are Hoppe's effective ones.", "known_errors": ["Against measurements, where the first method is judged by marks that were set beforehand.", "The enthalpy from undoped rutile to anatase, brookite and α-PbO₂-type TiO₂, in r²SCAN+rVV10, PBEsol, the LDA and HSE06: 3 changes are off by 169%, 287%, 240% and 305% of their mean size (mark 50%); the sign is right in 0, 0, 0 and 0 of 3 (mark 100%). That misses.", "Every method here puts undoped anatase, brookite and α-PbO₂-type TiO₂ below rutile, though all three are measured to lie above it.", "In four cases, finer k-meshes moved these energies by up to 1.5 meV per formula unit (6% of that difference), and HSE06's by up to 4 meV (1% of that one).", "A doped cell is one arrangement, and not an average over them. So the arrangement, and the cell's shape, can decide the sign of a change, and of a trend with the share.", "The learned potential slightly favours polar forms. Of the first 135 cells that were searched again from another seed, two ended lower, by 1 and 4 meV per formula unit. "], "doubts": ["Some of these results are doubtful; see the notes after them."], "the anatase phase's energy over the rutile one's, in meV per formula unit": {"r²SCAN+rVV10": -97.4, "PBEsol": -90.7, "LDA": -95.5, "HSE06": -108.9, "methods_agree_on_the_sign": "yes"}, "the α-PbO₂-type phase's energy over the rutile one's, in meV per formula unit": {"r²SCAN+rVV10": -183.3, "PBEsol": -112.5, "LDA": -162.9, "HSE06": -86.2, "methods_agree_on_the_sign": "yes"}, "the brookite phase's energy over the rutile one's, in meV per formula unit": {"r²SCAN+rVV10": -46.6, "PBEsol": -27.9, "LDA": -45.7, "HSE06": -11.5, "methods_agree_on_the_sign": "yes"}, "changes": {"from": "rutile TiO₂, stress-free", "the anatase phase's energy over the rutile one's, in meV per formula unit": {"r²SCAN+rVV10": -93.1, "PBEsol": -27.9, "LDA": -60.9, "HSE06": -17.6, "methods_agree_on_the_sign": "yes"}, "the α-PbO₂-type phase's energy over the rutile one's, in meV per formula unit": {"r²SCAN+rVV10": -156.7, "PBEsol": -90.1, "LDA": -134.4, "HSE06": -80.0, "methods_agree_on_the_sign": "yes"}, "the brookite phase's energy over the rutile one's, in meV per formula unit": {"r²SCAN+rVV10": -30.9, "PBEsol": 13.4, "LDA": -14.3, "HSE06": 29.3, "methods_agree_on_the_sign": "no"}}, "each_phase_in_r²SCAN+rVV10": {"rutile": {"space_group": "Cm", "a_b_c_A": [5.034, 5.034, 2.991], "volume_per_formula_unit_A3": 37.0, "mean_bond_A_and_coordination": {"Ti": [1.901, 4.9], "Ba": [2.607, 6.2]}, "framework's_bonds": {"ideal": 45, "lost": 2, "new": 3}, "largest_shift_from_an_ideal_site_A": 0.74, "HSE06_gap_eV": 4.09}, "anatase": {"space_group": "Cm", "a_b_c_A": [3.883, 3.653, 10.61], "volume_per_formula_unit_A3": 37.28, "mean_bond_A_and_coordination": {"Ti": [1.905, 5.1], "Ba": [2.708, 6.9]}, "framework's_bonds": {"ideal": 45, "lost": 2, "new": 4}, "largest_shift_from_an_ideal_site_A": 1.22, "HSE06_gap_eV": 3.62}, "α-PbO₂-type": {"space_group": "P1", "a_b_c_A": [4.674, 5.491, 5.104], "volume_per_formula_unit_A3": 32.69, "mean_bond_A_and_coordination": {"Ti": [1.911, 5.0], "Ba": [2.757, 9.4]}, "framework's_bonds": {"ideal": 45, "lost": 2, "new": 7}, "largest_shift_from_an_ideal_site_A": 1.35, "HSE06_gap_eV": 4.31}, "brookite": {"space_group": "P1", "a_b_c_A": [9.646, 5.527, 5.312], "volume_per_formula_unit_A3": 35.31, "mean_bond_A_and_coordination": {"Ti": [1.911, 5.0], "Ba": [2.641, 7.0]}, "framework's_bonds": {"ideal": 45, "lost": 1, "new": 4}, "largest_shift_from_an_ideal_site_A": 1.01, "HSE06_gap_eV": 4.16}}, "notes_on_the_results": {"doubts": ["From some starts the learned potential relaxed the rutile cell into another structure, which it put about 136 meV per formula unit lower, so that cell is probably only metastable.", "The rutile cell is partly rebuilt, since its framework has 3 bonds that the ideal phase lacks.", "From some starts the learned potential relaxed the anatase cell into another structure, which it put about 12 meV per formula unit lower, so that cell is probably only metastable.", "The anatase cell is partly rebuilt, since its framework has 4 bonds that the ideal phase lacks.", "The α-PbO₂-type cell is partly rebuilt, since its framework has 7 bonds that the ideal phase lacks.", "The α-PbO₂-type cell is at the edge of what counts as that phase, since in r²SCAN+rVV10, PBEsol and the LDA its bonds or its shape have changed by more than the search itself allowed.", "From some starts the learned potential relaxed the brookite cell into another structure, which it put about 127 meV per formula unit lower, so that cell is probably only metastable.", "The brookite cell is partly rebuilt, since its framework has 4 bonds that the ideal phase lacks."]}, "run_times": ["a search with the learned potential PET-MAD, 4 runs (23 atoms): 82 to 169 s each on 16 vCPUs (AMD EPYC, Intel Xeon).", "a search with the learned potential PET-MAD, 4 runs (23 atoms): 177 to 257 s each on 32 vCPUs (AMD EPYC, Intel Xeon).", "PBEsol relaxation in VASP, 10 runs (23 atoms): 85 to 474 s each on 16 vCPUs (AMD EPYC, Intel Xeon).", "PBEsol forces on displaced atoms in VASP, 11 runs (23 atoms): 996 to 2,334 s each on 16 vCPUs (AMD EPYC, Intel Xeon).", "r²SCAN+rVV10 relaxation in VASP, 5 runs (23 atoms): 391 to 1,463 s each on 16 vCPUs (AMD EPYC, Intel Xeon).", "PBEsol permittivity and Born charges by perturbation theory in VASP, 3 runs (23 atoms): 842 to 1,378 s each on 16 vCPUs (AMD EPYC, Intel Xeon).", "r²SCAN+rVV10 forces on displaced atoms in VASP, 9 runs (23 atoms): 563 to 1,258 s each on 16 vCPUs (AMD EPYC, Intel Xeon).", "LDA relaxation in VASP, 5 runs (23 atoms): 133 to 633 s each on 16 vCPUs (AMD EPYC, Intel Xeon).", "LDA forces on displaced atoms in VASP, 5 runs (23 atoms): 185 to 843 s each on 16 vCPUs (AMD EPYC, Intel Xeon).", "r²SCAN+rVV10 relaxation under constant forces in VASP, 2 runs (23 atoms): 1,192 to 1,965 s each on 16 vCPUs (AMD EPYC).", "r²SCAN+rVV10 levels on a fine mesh in VASP (23 atoms): 658 s on 16 vCPUs (AMD EPYC).", "PBEsol relaxation under constant forces in VASP, 2 runs (23 atoms): 283 to 297 s each on 16 vCPUs (AMD EPYC).", "PBEsol levels on a fine mesh in VASP, 6 runs (23 atoms): 270 to 438 s each on 16 vCPUs (AMD EPYC).", "LDA permittivity and Born charges by perturbation theory in VASP (23 atoms): 1,005 s on 16 vCPUs (AMD EPYC).", "LDA relaxation under constant forces in VASP, 2 runs (23 atoms): 285 to 363 s each on 16 vCPUs (AMD EPYC, Intel Xeon).", "LDA levels on a fine mesh in VASP (23 atoms): 374 s on 16 vCPUs (AMD EPYC).", "HSE06 single point in VASP, 5 runs (23 atoms): 521 to 798 s each on 32 vCPUs (AMD EPYC, Intel Xeon).", "dielectric-dependent hybrid single point in VASP (23 atoms): 789 s on 32 vCPUs (AMD EPYC).", "a relaxation with the learned potential PET-MAD, 4 runs (23 atoms): 33 to 60 s each on 8 vCPUs (AMD EPYC)."]}